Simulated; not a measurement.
{"formula": "BaMoO4", "space_group": "P2_1/m", "property": "Seebeck coefficient against doping and temperature", "of": {"carriers": "electrons"}, "method": {"name": "Boltzmann equation at a constant relaxation time, on HSE06's bands with spin–orbit coupling, as our own script fitted them to its levels and r²SCAN's", "program": "The DFT code and BoltzTraP2 26.3.1", "known_error": "In our only tests with gaps over 1 eV in r²SCAN, on three oxides and TiCoSb, whose gaps reach 2.2 eV, it fell short of all 14 measured coefficients, typically by a third."}, "notes": ["BoltzTraP2 interpolated the bands from 233 k-points that symmetry leaves distinct, and misses further points near the edges by about 1 meV.", "Each mass is that of one parabolic band with as many electrons and the same conductivity or Seebeck coefficient.", "The values without an axis are for grains of all orientations side by side. In so low a symmetry the axes are the conductivity's principal ones, which are found anew at each doping and temperature.", "While one sign of carrier conducts, the coefficient depends on how the relaxation time changes with energy, and not on its length. The second set of values has scattering in proportion to the density of states, which in doped crystals missed measurements by more, nearly always falling short, and sometimes had the wrong sign.", "Doping only moves the Fermi level in the static crystal's bands, which is crude at 10²¹ per cm³. Phonon drag and polarons are left out, and whether the crystal can be so doped or so heated isn't calculated.", "The remaining notes are on the crystal's structure and ground state.", "In a wide-gap oxide of Ti, V, Nb, Ta, Mo or W, the gap in r²SCAN is typically 0 to 15% below the measured edge of absorption, by our tests."], "caution": "Some of these results are doubtful; see the notes after them.", "values": {"net_doping_per_cm3": [1e+18, 1e+19, 1e+20, 1e+21], "seebeck_coefficient_microvolt_per_K": {"300 K": [-789, -591, -393, -198], "600 K": [-848, -649, -451, -253], "900 K": [-878, -679, -481, -282]}, "seebeck_coefficient_with_scattering_by_density_of_states_microvolt_per_K": {"300 K": [-728, -530, -333, -149], "600 K": [-825, -627, -429, -235], "900 K": [-872, -674, -476, -279]}, "seebeck_coefficient_by_axis_microvolt_per_K": {"best conducting": {"300 K": [-786, -588, -390, -196], "600 K": [-847, -648, -450, -252], "900 K": [-878, -680, -481, -282]}, "second": {"300 K": [-786, -587, -389, -193], "600 K": [-845, -647, -449, -250], "900 K": [-877, -679, -480, -282]}, "third": {"300 K": [-805, -607, -409, -212], "600 K": [-854, -655, -457, -258], "900 K": [-877, -678, -480, -280]}}, "conductivity_over_relaxation_time_1e18_per_ohm_m_s": {"300 K": [0.0044, 0.044, 0.44, 4.0], "600 K": [0.0027, 0.027, 0.26, 2.5], "900 K": [0.002, 0.02, 0.2, 1.9]}, "conductivity_over_relaxation_time_by_axis_1e18_per_ohm_m_s": {"best conducting": {"300 K": [0.0078, 0.078, 0.77, 7.0], "600 K": [0.0046, 0.046, 0.46, 4.3], "900 K": [0.0034, 0.034, 0.34, 3.2]}, "second": {"300 K": [0.0032, 0.032, 0.32, 2.9], "600 K": [0.0019, 0.019, 0.19, 1.8], "900 K": [0.0014, 0.014, 0.14, 1.3]}, "third": {"300 K": [0.0023, 0.023, 0.23, 2.1], "600 K": [0.0015, 0.015, 0.15, 1.4], "900 K": [0.0011, 0.011, 0.11, 1.1]}}, "fermi_level_above_the_conduction_band_bottom_eV": {"300 K": [-0.18, -0.12, -0.06, 0.0], "600 K": [-0.42, -0.3, -0.18, -0.06], "900 K": [-0.67, -0.5, -0.32, -0.13]}, "conductivity_mass_in_electron_masses": {"300 K": [6.3, 6.3, 6.4, 7.1], "600 K": [11, 11, 11, 11], "900 K": [14, 14, 14, 15]}, "seebeck_mass_in_electron_masses": {"300 K": [9.9, 9.9, 9.9, 9.5], "600 K": [7.8, 7.8, 7.7, 7.5], "900 K": [6.5, 6.5, 6.5, 6.3]}, "highest_power_factor_over_relaxation_time_1e10_W_per_m_K2_s": {"300 K": 16, "600 K": 16, "900 K": 15}, "doping_at_that_power_factor_per_cm3": {"300 K": 1e+21, "600 K": 1e+21, "900 K": 1e+21}, "seebeck_coefficient_at_that_power_factor_microvolt_per_K": {"300 K": -198, "600 K": -253, "900 K": -282}, "gap_of_these_bands_eV": 5.6}, "structure": {"cell": {"a": 4.746, "b": 5.871, "c": 7.492, "beta": 98.77}, "sites": [["Ba", "2e", 0.1579, 0.25, 0.3157], ["Mo", "2e", 0.4341, 0.25, 0.789], ["O", "2e", 0.3615, 0.25, 0.012], ["O", "2e", 0.8044, 0.25, 0.7893], ["O", "4f", 0.3055, 0.0088, 0.6559]], "relaxed_in": "r²SCAN", "starting_structure": "a calculated one from the Alexandria database"}, "ground_state": {"method": "r²SCAN", "program": "dft", "energy_above_hull_meV_per_atom": 55, "magnetic_order": "none"}, "notes_on_the_results": {"notes": ["The electrons are so heavy that they may hop rather than move in bands, which the calculation assumes.", "The bands are r²SCAN's, corrected by a fit to HSE06's own levels at 43 k-points. Near the edges the fit misses a point that is left out of it by about 3 meV, on average.", "The bands have a gap of 5.60 eV, against a gap of 4.50 eV in r²SCAN with spin–orbit coupling.", "Within 0.3 eV of their bottom, the conduction bands have minima at the zone-boundary point k = (0.5, 0, 0) (one valley), at the zone-boundary point k = (0.5, 0.5, −0.5) (one valley, shared by 2 bands, 0.01 eV higher), at the zone-boundary point k = (0, 0, 0.5) (one valley, 0.06 eV higher), at the zone-boundary point k = (0.5, 0, −0.5) (one valley, 0.11 eV higher) and further off at other points. Here k is in the reciprocal axes of the conventional cell. Valleys with a barrier of under 15 meV between them count as one.", "The highest power factor is sought among the dopings of 10¹⁷ to 10²¹ per cm³ that give the coefficient the carriers' own sign, and leave the Fermi level within 0.5 eV of the gap. At 300, 600 and 900 K it is still rising at one of those limits.", "The remaining notes are on the crystal's structure and ground state.", "The crystal lies 55 meV per atom above another structure of this formula, a measured one (COD 2300459) in space group I4_1/a."]}, "run_times": {"this_property": ["r²SCAN+SOC single point with band energies, 5 runs (12 atoms, 40 k-points): from 9 s (bands at 11 k-points) to 33 s (bands at 91 k-points) on 16 vCPUs, summing to 99 s.", "Gaussian-process model of a hybrid's correction to the bands, 3 runs: 1 to 2 s each on 4 vCPUs (AMD EPYC), summing to 5 s.", "HSE06+SOC single point with band energies, 2 runs (12 atoms, 24 k-points, light settings): 53 s (bands at 14 k-points) and 96 s (bands at 18 k-points) on 16 vCPUs.", "BoltzTraP2, band interpolation and Boltzmann transport (12 atoms, 14 bands, 233 irreducible k-points): 5 s on 4 vCPUs (AMD EPYC).", "BoltzTraP2, band interpolation and search for valleys (12 atoms, 14 bands, 233 irreducible k-points): 2 s on 4 vCPUs (AMD EPYC).", "Together these used 67 vCPU-minutes."]}}